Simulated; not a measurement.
{"subject": "Diffusion of W in place of Si, with one Si vacancy, along the (101) twin boundary of NiSi (MnP type)", "series": ["Vacancies, alone or with a guest, diffusing along the (101) twin boundary of NiSi (MnP type), in which the moving element changes", "Diffusion of W in place of Si, with one Si vacancy, along grain boundaries of NiSi (MnP type), in which the boundary changes"], "method": "Plane-wave PAW r²SCAN, at a cutoff of 480 eV, with no spin–orbit coupling, zero-point energy, tunnelling or entropy. The periodic cell has 224 sites and one defect, 10.1 Å from its images. Its size is fixed, as are the atoms at its second boundary, 13.3 Å away. The perfect crystal's cell has 96 sites, and meshes that are about as dense. A learned potential proposed the defect's forms and the hops between them, some of several atoms at once, within about 4.5 Å of the boundary. An optimiser of ours then relaxed on r²SCAN's forces the forms that might be lowest, and the forms and saddles of the lowest routes, aiming at 0.03 eV/Å, on 4 k-points and with a Gaussian smearing of 0.25 eV. Those runs had no spin. It passed by those of the host's hops that the potential, corrected by the case's DFT results, put about 0.3 eV or more under their route's top. Hops in which atoms pass from site to site in a ring round the cell, or that take an antisite about half its width from the rest of the defect, were left out. Each relaxed hop was traced from end to end, in steps that move no atom by more than about 1 Å, so a short one may have no points but its ends and its top. No frequencies were calculated. Each energy is a single point on 21 k-points, with a search for lower electronic states, extrapolated from a smearing of 0.15 eV. There the program solves a few k-points and interpolates to the rest, and the search's trials take a coarser mesh. The other methods are such single points on r²SCAN's deciding structures, on 21 k-points, scaled to their own volume of NiSi: PBEsol (360 eV, lengths × 0.9978) and RPBE (360 eV, lengths × 1.0162). Lengths, charges and moments are r²SCAN's. A route is a chain of hops that carries W on without end, at least partly along the named direction, and its migration barrier is its highest point over that defect's lowest form. A guest and its vacancy or extra atom travel together, within about half the cell's width, so routes on which they part are left out. Of the host's atoms only Si was sent from site to site, so forms and routes with antisites weren't sought, though any that turned up count. They could raise or lower the barrier. Each migration barrier counts from the lowest state in its own cell, so where the boundary binds the mover it can have a higher one than the crystal and still carry more.", "known_errors": "In random cases without a gap, a second search, twice as hard and on another potential, changed the easiest direction's value by 0.03 eV on average (2% of the mean value), and by over 0.1 eV in 4 of 32, and the other direction's by 0.02 eV on average (1% of the mean value), and by over 0.1 eV in 3 of 32. In tests, mostly of metals' grain boundaries, a new search in a cell of about twice the area changed the easiest direction's value by 0.15 eV on average (8% of the mean value), and by over 0.1 eV in 7 of 12, and the other direction's by 0.13 eV on average (6% of the mean value), and by over 0.1 eV in 3 of 11. One ordered boundary or interface at 0 K isn't a real one, which is more disordered and has many routes. ", "lab_check": "Too few measurements could be compared to pass or fail our migration barriers in conducting compounds. The mean error of r²SCAN was 1.56 eV for 3 loosely measured activation energies of guests in films of TiN (205% of their size, with all of ours too high). Such measurements disagree widely, and a film may have open gaps between its grains.", "clean_boundary": {"method": "r²SCAN", "crystal": "MnP type", "disorientation_deg": 85.01, "energy_J_m2": 0.573, "excess_volume_A": 0.15, "roomiest_hole_radius_A": 2.06, "roomiest_hole_radius_in_the_bulk_A": 1.93, "repeat_in_coincidence_cells": 2, "found_by": "A search of 978 trials on interatomic potentials, ranked by the learned PET-MAD, varied the grains' slide, the boundary's number of atoms and its repeat, at the crystal's composition. r²SCAN relaxed the lowest candidates, and this is the lowest of those that ended soundly, or the simplest that ties with it."}, "doubts": ["Some of these results are doubtful; see the notes after them."], "in_the_perfect_crystal": [{"defect": "W in place of Si, with one Si vacancy", "searched": {"PET-MAD": {"starts": 53, "forms": 34, "paths": 287}, "r²SCAN": {"forms": 8, "paths": 5, "further_tops_looked_at": 5}}, "forms": [{"form": "A", "W": {"neighbours_A": {"Si": [2.44, 2.61, 2.65, 2.66, 2.88], "Ni": [2.47, 2.55, 2.59, 2.76, 2.86, 2.95, 3.01]}, "next_atom_beyond_those_A": 3.23, "Voronoi_volume_A3": 14.0, "from_the_nearest_Si_site_A": 0.88, "Bader_charge_e": 0.59}, "emptiest_Si_site_before_it_was_emptied": {"neighbours_A": {"Ni": [2.26, 2.31, 2.31, 2.36, 2.39, 2.39], "Si": [2.65, 2.65]}, "next_atom_beyond_those_A": 3.16, "Voronoi_volume_A3": 12.3}, "nearest_atom_to_that_site_now_A": 1.47, "W_to_that_A": 3.73, "host_atoms_well_off_their_sites": 1, "over_the_lowest_form_eV": {"r²SCAN": 0.0}}, {"form": "B", "W": {"neighbours_A": {"Ni": [2.32, 2.36, 2.41, 2.53, 2.58, 2.76], "Si": [2.58, 2.76]}, "next_atom_beyond_those_A": 3.1, "Voronoi_volume_A3": 14.6, "from_the_nearest_Si_site_A": 0.48, "Bader_charge_e": 0.82}, "emptiest_Si_site_before_it_was_emptied": {"neighbours_A": {"Ni": [2.26, 2.31, 2.31, 2.36, 2.39, 2.39], "Si": [2.65, 2.65]}, "next_atom_beyond_those_A": 3.16, "Voronoi_volume_A3": 12.3}, "nearest_atom_to_that_site_now_A": 2.22, "W_to_that_A": 2.23, "over_the_lowest_form_eV": {"r²SCAN": 0.28}}, {"form": "C", "W": {"neighbours_A": {"Ni": [2.42, 2.53, 2.73, 2.79, 2.81, 2.93, 2.98], "Si": [2.44, 2.6, 2.61, 2.83]}, "next_atom_beyond_those_A": 3.25, "Voronoi_volume_A3": 14.7, "from_the_nearest_Si_site_A": 0.78, "Bader_charge_e": 0.62}, "emptiest_Si_site_before_it_was_emptied": {"neighbours_A": {"Ni": [2.26, 2.31, 2.31, 2.36, 2.39, 2.39], "Si": [2.65, 2.65]}, "next_atom_beyond_those_A": 3.16, "Voronoi_volume_A3": 12.3}, "nearest_atom_to_that_site_now_A": 2.24, "W_to_that_A": 3.0, "host_atoms_well_off_their_sites": 1, "over_the_lowest_form_eV": {"r²SCAN": 0.58}}, {"form": "D", "W": {"neighbours_A": {"Ni": [2.43, 2.57, 2.74, 2.77, 2.78, 2.89, 2.99], "Si": [2.45, 2.51, 2.64, 2.9]}, "next_atom_beyond_those_A": 3.07, "Voronoi_volume_A3": 14.5, "from_the_nearest_Si_site_A": 0.77, "Bader_charge_e": 0.61}, "emptiest_Si_site_before_it_was_emptied": {"neighbours_A": {"Ni": [2.26, 2.31, 2.31, 2.36, 2.39, 2.39], "Si": [2.65, 2.65]}, "next_atom_beyond_those_A": 3.16, "Voronoi_volume_A3": 12.3}, "nearest_atom_to_that_site_now_A": 2.08, "W_to_that_A": 2.8, "host_atoms_well_off_their_sites": 2, "over_the_lowest_form_eV": {"r²SCAN": 1.01}}], "main_hops": [{"hop": 1, "between_forms": ["B", "B"], "atoms_that_move_A": [["W", 1.84]], "W_at_the_top": {"neighbours_A": {"Ni": [2.3, 2.3, 2.75, 2.77, 2.78, 2.81, 2.97, 2.99], "Si": [2.63, 2.64, 2.91, 2.92]}, "next_atom_beyond_those_A": 3.66, "Voronoi_volume_A3": 14.8, "Bader_charge_e": 0.75, "moment_muB": 0.64}, "top_over_its_two_ends_eV": {"r²SCAN": [0.2, 0.2]}, "top_over_the_lowest_form_eV": {"r²SCAN": 0.49}}, {"hop": 2, "between_forms": ["D", "C"], "atoms_that_move_A": [["Si", 1.8]], "Si_at_the_top": {"neighbours_A": {"Ni": [2.2, 2.22, 2.34], "W": [2.49], "Si": [2.63]}, "next_atom_beyond_those_A": 2.81, "Voronoi_volume_A3": 15.3, "Bader_charge_e": 0.41}, "top_over_its_two_ends_eV": {"r²SCAN": [0.22, 0.65]}, "top_over_the_lowest_form_eV": {"r²SCAN": 1.23}}, {"hop": 3, "between_forms": ["one that isn't listed", "one that isn't listed"], "atoms_that_move_A": [["Si", 2.41]], "Si_at_the_top": {"neighbours_A": {"Ni": [2.15, 2.16]}, "next_atom_beyond_those_A": 2.43, "Voronoi_volume_A3": 14.5, "Bader_charge_e": 0.5}, "top_over_the_lowest_form_eV": {"r²SCAN": 1.25}}], "lowest_route_in_any_direction": {"hops_in_a_repeat": 22, "repeat_A": 3.35, "highest_hop": 3, "migration_barrier_eV": {"r²SCAN": 1.25, "PBEsol": 1.37, "RPBE": 1.16}}}], "at_the_boundary": [{"defect": "W in place of Si, with one Si vacancy", "searched": {"PET-MAD": {"starts": 284, "forms": 433, "paths": 843}, "r²SCAN": {"forms": 78, "paths": 49, "further_tops_looked_at": 26}}, "forms": [{"form": "A", "W": {"height_A": 0.27, "neighbours_A": {"Ni": [2.38, 2.46, 2.46, 2.47, 2.48, 3.0, 3.13, 3.13], "Si": [2.73, 2.75, 2.99, 3.07, 3.09]}, "next_atom_beyond_those_A": 3.47, "Voronoi_volume_A3": 14.6, "from_the_nearest_Si_site_A": 0.09, "Bader_charge_e": 0.86}, "emptiest_Si_site_before_it_was_emptied": {"height_A": 3.19, "neighbours_A": {"Ni": [2.31, 2.35, 2.35, 2.39, 2.4, 2.4], "Si": [2.63, 2.63]}, "next_atom_beyond_those_A": 2.9, "Voronoi_volume_A3": 12.6}, "nearest_atom_to_that_site_now_A": 2.34, "W_to_that_A": 5.73, "over_the_lowest_form_eV": {"r²SCAN": 0.0}}, {"form": "B", "W": {"height_A": 0.33, "neighbours_A": {"Ni": [2.4, 2.46, 2.46, 2.47, 2.47]}, "next_atom_beyond_those_A": 2.76, "Voronoi_volume_A3": 14.5, "from_the_nearest_Si_site_A": 0.13, "Bader_charge_e": 0.86}, "emptiest_Si_site_before_it_was_emptied": {"height_A": 1.82, "neighbours_A": {"Ni": [2.29, 2.31, 2.32, 2.32, 2.44], "Si": [2.66, 2.67, 2.71]}, "next_atom_beyond_those_A": 2.93, "Voronoi_volume_A3": 13.4}, "nearest_atom_to_that_site_now_A": 2.31, "W_to_that_A": 4.86, "over_the_lowest_form_eV": {"r²SCAN": 0.31}}, {"form": "C", "W": {"height_A": 1.81, "neighbours_A": {"Ni": [2.37, 2.38, 2.42, 2.57, 2.63, 2.96], "Si": [2.66, 2.7, 2.71, 2.72, 2.8]}, "next_atom_beyond_those_A": 3.26, "Voronoi_volume_A3": 13.9, "from_the_nearest_Si_site_A": 0.41, "Bader_charge_e": 0.82}, "emptiest_Si_site_before_it_was_emptied": {"height_A": 2.58, "neighbours_A": {"Ni": [2.26, 2.3, 2.3, 2.34, 2.35, 2.37], "Si": [2.63, 2.64]}, "next_atom_beyond_those_A": 3.13, "Voronoi_volume_A3": 12.1}, "nearest_atom_to_that_site_now_A": 1.9, "W_to_that_A": 4.25, "over_the_lowest_form_eV": {"r²SCAN": 0.54}}, {"form": "D", "W": {"height_A": 0.72, "neighbours_A": {"Si": [2.52, 2.57, 2.61, 2.7, 2.77], "Ni": [2.59, 2.67, 2.68, 2.79, 2.8, 3.05, 3.05]}, "next_atom_beyond_those_A": 3.33, "Voronoi_volume_A3": 14.5, "from_the_nearest_Si_site_A": 1.36, "Bader_charge_e": 0.56}, "antisites": ["Ni on Si, 3.2 Å from the empty site"], "atoms_between_sites": ["Si", "Si", "W"], "element_of_the_empty_site": "Si", "emptiest_Si_site_before_it_was_emptied": {"height_A": 2.58, "neighbours_A": {"Ni": [2.26, 2.3, 2.3, 2.34, 2.35, 2.37], "Si": [2.63, 2.64]}, "next_atom_beyond_those_A": 3.13, "Voronoi_volume_A3": 12.1}, "nearest_atom_to_that_site_now_A": 0.5, "W_to_that_A": 2.97, "host_atoms_well_off_their_sites": 3, "over_the_lowest_form_eV": {"r²SCAN": 0.64}}, {"form": "E", "W": {"height_A": 1.78, "neighbours_A": {"Ni": [2.36, 2.36, 2.41, 2.52, 2.58, 2.99], "Si": [2.66, 2.68, 2.73, 2.77, 2.85]}, "next_atom_beyond_those_A": 3.38, "Voronoi_volume_A3": 13.8, "from_the_nearest_Si_site_A": 0.31, "Bader_charge_e": 0.83}, "emptiest_Si_site_before_it_was_emptied": {"height_A": 0.21, "neighbours_A": {"Ni": [2.29, 2.31, 2.31, 2.36, 2.37], "Si": [2.67, 2.67]}, "next_atom_beyond_those_A": 3.08, "Voronoi_volume_A3": 13.5}, "nearest_atom_to_that_site_now_A": 2.2, "W_to_that_A": 4.3, "over_the_lowest_form_eV": {"r²SCAN": 0.76}}, {"form": "F", "W": {"height_A": 0.78, "neighbours_A": {"Ni": [2.47, 2.55, 2.65, 2.7, 3.0], "Si": [2.51, 2.58, 2.58, 2.81, 3.09]}, "next_atom_beyond_those_A": 3.13, "Voronoi_volume_A3": 15.1, "from_the_nearest_Si_site_A": 1.51, "Bader_charge_e": 0.55}, "antisites": ["Ni on Si, 4.8 Å from the empty site"], "atoms_between_sites": ["Si", "W"], "element_of_the_empty_site": "Si", "emptiest_Si_site_before_it_was_emptied": {"height_A": 0.21, "neighbours_A": {"Ni": [2.29, 2.31, 2.31, 2.36, 2.37], "Si": [2.67, 2.67]}, "next_atom_beyond_those_A": 3.08, "Voronoi_volume_A3": 13.5}, "nearest_atom_to_that_site_now_A": 2.32, "W_to_that_A": 2.73, "host_atoms_well_off_their_sites": 2, "over_the_lowest_form_eV": {"r²SCAN": 1.05}}, {"form": "G", "W": {"height_A": 2.1, "neighbours_A": {"Si": [2.44, 2.56, 2.66, 2.69, 2.8], "Ni": [2.46, 2.55, 2.7, 2.88, 2.96]}, "next_atom_beyond_those_A": 3.13, "Voronoi_volume_A3": 15.3, "from_the_nearest_Si_site_A": 0.96, "Bader_charge_e": 0.61}, "antisites": ["Ni on Si, 4.2 Å from the empty site"], "atoms_between_sites": ["Si", "Si", "W"], "element_of_the_empty_site": "Si", "emptiest_Si_site_before_it_was_emptied": {"height_A": 2.58, "neighbours_A": {"Ni": [2.26, 2.3, 2.3, 2.34, 2.35, 2.37], "Si": [2.63, 2.64]}, "next_atom_beyond_those_A": 3.13, "Voronoi_volume_A3": 12.1}, "nearest_atom_to_that_site_now_A": 0.3, "W_to_that_A": 2.49, "host_atoms_well_off_their_sites": 3, "over_the_lowest_form_eV": {"r²SCAN": 1.2}}], "main_hops": [{"hop": 1, "between_forms": ["D", "G"], "atoms_that_move_A": [["W", 1.9], ["Si", 1.68]], "W_at_the_top": {"height_A": 1.57, "neighbours_A": {"Ni": [2.44, 2.56, 2.65, 2.83], "Si": [2.53, 2.55, 2.65, 2.74, 3.05]}, "next_atom_beyond_those_A": 3.29, "Voronoi_volume_A3": 16.1, "Bader_charge_e": 0.57}, "top_over_its_two_ends_eV": {"r²SCAN": [0.85, 0.29]}, "top_over_the_lowest_form_eV": {"r²SCAN": 1.5}}, {"hop": 2, "between_forms": ["C", "E"], "atoms_that_move_A": [["Si", 2.9]], "Si_at_the_top": {"height_A": 1.71, "neighbours_A": {"Ni": [2.14, 2.17, 2.24, 2.49, 2.62], "Si": [2.49, 2.65]}, "next_atom_beyond_those_A": 3.15, "Voronoi_volume_A3": 13.9, "Bader_charge_e": 0.56}, "top_over_its_two_ends_eV": {"r²SCAN": [1.04, 0.82]}, "top_over_the_lowest_form_eV": {"r²SCAN": 1.59}}, {"hop": 3, "between_forms": ["one that isn't listed", "one that isn't listed"], "atoms_that_move_A": [["Si", 2.9]], "Si_at_the_top": {"height_A": 1.71, "neighbours_A": {"Ni": [2.14, 2.17, 2.24, 2.49, 2.62], "Si": [2.49, 2.66]}, "next_atom_beyond_those_A": 3.16, "Voronoi_volume_A3": 13.9, "Bader_charge_e": 0.56}, "top_over_the_lowest_form_eV": {"r²SCAN": 1.59}}, {"hop": 4, "between_forms": ["one that isn't listed", "one that isn't listed"], "atoms_that_move_A": [["Ni", 1.98], ["W", 0.99]], "W_at_the_top": {"height_A": 0.18, "neighbours_A": {"Ni": [2.36, 2.39, 2.39, 2.59, 2.64, 2.87], "Si": [2.52, 2.74, 2.87]}, "next_atom_beyond_those_A": 3.02, "Voronoi_volume_A3": 13.9, "Bader_charge_e": 0.75}, "top_over_the_lowest_form_eV": {"r²SCAN": 1.64}}, {"hop": 5, "between_forms": ["F", "B"], "atoms_that_move_A": [["W", 2.76], ["Ni", 2.21], ["Si", 1.48]], "W_at_the_top": {"height_A": 0.74, "neighbours_A": {"Ni": [2.45, 2.45, 2.61], "Si": [2.48, 2.55, 2.63]}, "next_atom_beyond_those_A": 2.96, "Voronoi_volume_A3": 15.5, "Bader_charge_e": 0.65}, "top_over_its_two_ends_eV": {"r²SCAN": [0.64, 1.37]}, "top_over_the_lowest_form_eV": {"r²SCAN": 1.69}}], "lowest_route_along_[010]": {"hops_in_a_repeat": 31, "repeat_A": {"[010]": 6.69, "[-101]": 0.0}, "highest_hop": 3, "migration_barrier_eV": {"r²SCAN": 1.59, "PBEsol": 1.62, "RPBE": 1.33}}, "lowest_route_along_[-101]": {"hops_in_a_repeat": 32, "repeat_A": {"[010]": 0.0, "[-101]": 7.56}, "highest_hop": 5, "migration_barrier_eV": {"r²SCAN": 1.69, "PBEsol": 1.71, "RPBE": 1.44}}}], "result": {"in the perfect crystal": {"migration_barrier_eV": {"r²SCAN": 1.25, "PBEsol": 1.37, "RPBE": 1.16}}, "along [010]": {"migration_barrier_eV": {"r²SCAN": 1.59, "PBEsol": 1.62, "RPBE": 1.33}}, "along [-101]": {"migration_barrier_eV": {"r²SCAN": 1.69, "PBEsol": 1.71, "RPBE": 1.44}}, "segregation_energy_eV_negative_if_bound": {"r²SCAN": -0.79, "PBEsol": -0.62, "RPBE": -0.63}, "easiest_top_over_the_lowest_state_in_the_perfect_crystal_eV": {"r²SCAN": 0.79, "PBEsol": 1.0, "RPBE": 0.7}, "easiest_direction_less_the_perfect_crystal_eV": {"r²SCAN": 0.34, "PBEsol": 0.24, "RPBE": 0.17}, "agreement": "The methods agree on the sign. In r²SCAN, PBEsol and RPBE the migration barrier is higher along the boundary. They span 0.17 eV, or 50% of the largest.", "with_the_segregation_energy_counted": {"about": "That difference plus the segregation energy is the change in the activation energy of the flux that this defect carries, while it's dilute and in equilibrium with the perfect crystal. A strongly bound one soon fills its sites, and then gains less. Another defect may carry more.", "easiest_direction_less_the_perfect_crystal_eV": {"r²SCAN": -0.46, "PBEsol": -0.37, "RPBE": -0.46}, "agreement": "The methods agree on the sign. In r²SCAN, PBEsol and RPBE that flux has a lower activation energy along the boundary. They span 0.09 eV, or 20% of the largest."}, "log10_rates": {"about": "The common logarithm of (kT/h) exp(−E/kT), per second, with that migration barrier as E. The prefactor is assumed, and entropies and correlation are left out, so it may be off by a few powers of ten. It's for a defect that is already there.", "at_100_C": {"easiest direction": {"r²SCAN": -8.6, "PBEsol": -9.0, "RPBE": -5.1, "spread": 3.9}, "perfect crystal": {"r²SCAN": -4.0, "PBEsol": -5.6, "RPBE": -2.8, "spread": 2.8}}, "at_400_C": {"easiest direction": {"r²SCAN": 1.2, "PBEsol": 1.0, "RPBE": 3.2, "spread": 2.2}, "perfect crystal": {"r²SCAN": 3.8, "PBEsol": 2.9, "RPBE": 4.5, "spread": 1.6}}}}, "structures": {"of": "W in place of Si, with one Si vacancy, at the boundary, relaxed in r²SCAN", "cell_A": [[6.6893, 7.5588, 0.0], [-6.6893, 7.5588, 0.0], [0.0, 0.0, 26.6576]], "boundary_at_z_A": 13.33, "symbols": "Ni Ni Ni Ni Ni Ni Ni Ni Ni Ni Ni Ni Ni Ni Ni Ni Ni Ni Ni Ni Ni Ni Ni Ni Si Si Si Si Si Si Si Si Si Si Si Si Si Si Si Si Ni Ni Ni Ni Ni Ni Ni Ni Ni Ni Ni Ni Ni Ni Ni Ni Ni Ni Ni Ni Ni Ni Ni Ni Ni Ni Ni Ni Ni Ni Ni Ni Ni Ni Ni Ni Ni Ni Ni Ni Ni Ni Ni Ni Ni Ni Ni Ni Ni Ni Ni Ni Ni Ni Ni Ni Ni Ni Ni Ni Ni Ni Ni Ni Ni Ni Ni Ni Ni Ni Ni Ni Ni Ni Ni Ni Ni Ni Ni Ni Ni Ni Ni Ni Ni Ni Ni Ni Si Si Si Si Si Si Si Si Si Si Si Si Si Si Si Si Si Si Si Si Si Si Si Si Si Si Si Si Si Si Si Si Si Si Si Si Si Si Si Si Si Si Si Si Si Si Si Si Si Si Si Si Si Si Si Si Si Si Si Si Si Si Si Si Si Si Si Si Si Si Si Si Si Si Si Si Si Si Si Si Si Si Si Si Si Si Si Si Si Si Si Si Si Si W", "lowest_form_A": [[0.57, 6.38, 0.34], [4.44, 6.38, 0.34], [0.96, 4.14, 1.7], [4.05, 4.14, 1.7], [2.51, 0.21, 1.78], [5.85, 0.26, 1.91], [5.85, 4.04, 24.75], [2.51, 3.99, 24.88], [0.96, 0.36, 24.96], [4.05, 0.36, 24.96], [4.44, 2.61, 26.31], [0.57, 2.6, 26.31], [0.57, 13.94, 0.34], [4.44, 13.94, 0.34], [0.96, 11.7, 1.7], [4.05, 11.7, 1.7], [2.51, 7.77, 1.78], [5.85, 7.82, 1.91], [5.85, 11.6, 24.75], [2.51, 11.55, 24.88], [0.96, 7.92, 24.96], [4.05, 7.92, 24.96], [4.44, 10.16, 26.31], [0.57, 10.16, 26.31], [2.51, 5.13, 0.21], [5.85, 4.46, 0.3], [0.84, 1.82, 1.82], [4.18, 1.82, 1.82], [0.84, 5.6, 24.84], [4.18, 5.6, 24.84], [5.85, 0.68, 26.36], [2.51, 1.35, 26.45], [2.51, 12.69, 0.21], [5.85, 12.02, 0.3], [0.84, 9.38, 1.82], [4.18, 9.38, 1.82], [0.84, 13.16, 24.84], [4.18, 13.16, 24.84], [5.85, 8.24, 26.36], [2.51, 8.91, 26.45], [0.83, 2.86, 4.03], [4.18, 2.87, 4.03], [2.51, 6.61, 4.14], [5.85, 6.57, 4.15], [4.18, 0.66, 5.45], [0.84, 0.66, 5.46], [5.86, 4.38, 5.51], [2.51, 4.38, 5.55], [4.18, 6.98, 7.84], [0.81, 6.99, 7.81], [5.84, 3.15, 7.86], [2.52, 3.15, 7.87], [0.83, 4.78, 9.19], [4.18, 4.78, 9.21], [5.81, 0.95, 9.29], [2.56, 0.95, 9.3], [0.81, 3.52, 11.42], [4.18, 3.66, 11.59], [5.92, 7.22, 11.58], [2.43, 7.23, 11.58], [2.09, 4.97, 13.0], [6.26, 4.99, 12.98], [6.11, 1.23, 13.69], [2.25, 1.2, 13.68], [5.62, 3.48, 14.9], [2.63, 3.45, 15.03], [4.15, 7.38, 15.16], [0.75, 7.35, 15.28], [5.81, 4.73, 17.33], [2.49, 4.71, 17.34], [4.2, 0.98, 17.46], [0.85, 0.97, 17.47], [2.52, 6.9, 18.81], [5.87, 6.92, 18.8], [0.83, 3.2, 18.83], [4.19, 3.2, 18.87], [2.51, 0.6, 21.12], [5.85, 0.58, 21.16], [0.84, 4.43, 21.19], [4.19, 4.43, 21.2], [5.86, 2.79, 22.52], [2.51, 2.83, 22.52], [0.83, 6.64, 22.63], [4.19, 6.64, 22.63], [0.83, 10.42, 4.03], [4.18, 10.42, 4.03], [2.51, 14.17, 4.13], [5.85, 14.13, 4.14], [4.18, 8.21, 5.46], [0.84, 8.22, 5.46], [5.85, 11.92, 5.5], [2.51, 11.92, 5.54], [4.18, 14.55, 7.77], [0.85, 14.55, 7.81], [5.84, 10.68, 7.87], [2.51, 10.68, 7.88], [0.84, 12.33, 9.19], [4.19, 12.28, 9.19], [5.86, 8.47, 9.31], [2.5, 8.47, 9.31], [0.86, 11.08, 11.43], [4.18, 11.08, 11.54], [5.69, 14.78, 11.65], [2.68, 14.78, 11.64], [2.28, 12.51, 12.98], [6.09, 12.48, 12.99], [6.11, 8.65, 13.68], [2.27, 8.67, 13.7], [5.69, 10.94, 15.03], [2.78, 10.96, 14.9], [4.23, 14.94, 15.13], [0.9, 14.87, 15.28], [5.85, 12.24, 17.36], [2.57, 12.26, 17.35], [4.17, 8.51, 17.46], [0.82, 8.49, 17.52], [2.51, 14.48, 18.8], [5.82, 14.46, 18.81], [0.83, 10.74, 18.86], [4.17, 10.74, 18.87], [2.5, 8.14, 21.11], [5.86, 8.15, 21.16], [0.84, 12.0, 21.21], [4.16, 11.98, 21.21], [5.85, 10.35, 22.52], [2.5, 10.38, 22.52], [0.83, 14.21, 22.64], [4.18, 14.2, 22.64], [0.83, 6.3, 2.58], [4.18, 6.3, 2.59], [5.85, 4.37, 3.2], [2.51, 4.4, 3.32], [2.5, 1.3, 3.83], [5.86, 1.3, 3.88], [4.18, 5.96, 5.71], [0.83, 5.95, 5.69], [4.18, 2.87, 6.29], [0.83, 2.86, 6.3], [5.85, 0.94, 7.02], [2.51, 0.95, 7.03], [5.86, 5.41, 7.65], [2.5, 5.42, 7.66], [0.85, 2.48, 9.43], [4.18, 2.56, 9.53], [4.18, 6.97, 10.15], [0.74, 6.99, 10.09], [5.87, 5.06, 10.77], [2.49, 5.07, 10.78], [5.85, 2.0, 11.51], [2.52, 2.0, 11.51], [0.76, 6.87, 13.1], [4.15, 2.42, 13.52], [0.8, 3.07, 13.64], [2.47, 5.79, 15.14], [5.86, 5.76, 15.16], [2.54, 1.28, 15.93], [5.94, 1.45, 15.96], [0.82, 3.19, 16.51], [4.22, 3.19, 16.62], [4.17, 6.27, 17.2], [0.82, 6.26, 17.24], [2.52, 1.63, 19.01], [5.87, 1.62, 19.0], [2.51, 4.7, 19.62], [5.88, 4.7, 19.6], [0.83, 6.64, 20.35], [4.2, 6.63, 20.36], [0.84, 2.18, 20.96], [4.19, 2.17, 20.97], [5.86, 5.08, 22.77], [2.51, 5.08, 22.82], [2.51, 0.62, 23.34], [5.85, 0.59, 23.46], [0.83, 2.52, 24.07], [4.18, 2.52, 24.07], [0.83, 13.86, 2.59], [4.18, 13.86, 2.58], [5.85, 11.93, 3.19], [2.51, 11.96, 3.31], [2.51, 8.86, 3.83], [5.85, 8.86, 3.89], [4.18, 13.51, 5.68], [0.84, 13.51, 5.69], [4.18, 10.41, 6.3], [0.84, 10.42, 6.3], [5.85, 8.48, 7.04], [2.51, 8.48, 7.04], [5.85, 12.94, 7.63], [2.51, 12.95, 7.65], [0.82, 10.04, 9.44], [4.18, 10.02, 9.49], [4.19, 14.48, 10.0], [0.93, 14.55, 10.09], [5.84, 12.6, 10.75], [2.52, 12.6, 10.74], [5.88, 9.5, 11.5], [2.48, 9.51, 11.51], [0.92, 14.42, 13.08], [4.18, 13.77, 13.17], [4.21, 9.88, 13.5], [0.87, 10.68, 13.69], [2.54, 13.26, 15.18], [5.83, 13.27, 15.16], [2.4, 8.94, 15.96], [5.87, 8.8, 15.94], [4.13, 10.7, 16.64], [4.19, 13.84, 17.18], [0.85, 13.74, 17.22], [2.48, 9.17, 18.98], [5.85, 9.17, 19.01], [2.49, 12.26, 19.6], [5.84, 12.26, 19.63], [0.84, 14.2, 20.37], [4.16, 14.18, 20.37], [0.84, 9.74, 20.95], [4.17, 9.72, 20.96], [5.85, 12.63, 22.77], [2.5, 12.64, 22.83], [2.51, 8.18, 23.34], [5.85, 8.15, 23.46], [0.83, 10.08, 24.07], [4.18, 10.08, 24.07], [4.17, 6.27, 13.05]], "top_of_the_easiest_route_A": [[0.57, 6.38, 0.34], [4.44, 6.38, 0.34], [0.96, 4.14, 1.7], [4.05, 4.14, 1.7], [2.51, 0.21, 1.78], [5.85, 0.26, 1.91], [5.85, 4.04, 24.75], [2.51, 3.99, 24.88], [0.96, 0.36, 24.96], [4.05, 0.36, 24.96], [4.44, 2.61, 26.31], [0.57, 2.6, 26.31], [0.57, 13.94, 0.34], [4.44, 13.94, 0.34], [0.96, 11.7, 1.7], [4.05, 11.7, 1.7], [2.51, 7.77, 1.78], [5.85, 7.82, 1.91], [5.85, 11.6, 24.75], [2.51, 11.55, 24.88], [0.96, 7.92, 24.96], [4.05, 7.92, 24.96], [4.44, 10.16, 26.31], [0.57, 10.16, 26.31], [2.51, 5.13, 0.21], [5.85, 4.46, 0.3], [0.84, 1.82, 1.82], [4.18, 1.82, 1.82], [0.84, 5.6, 24.84], [4.18, 5.6, 24.84], [5.85, 0.68, 26.36], [2.51, 1.35, 26.45], [2.51, 12.69, 0.21], [5.85, 12.02, 0.3], [0.84, 9.38, 1.82], [4.18, 9.38, 1.82], [0.84, 13.16, 24.84], [4.18, 13.16, 24.84], [5.85, 8.24, 26.36], [2.51, 8.91, 26.45], [0.83, 2.87, 4.02], [4.18, 2.87, 4.02], [2.5, 6.61, 4.14], [5.86, 6.58, 4.14], [4.18, 0.66, 5.45], [0.85, 0.66, 5.45], [5.85, 4.38, 5.49], [2.5, 4.38, 5.55], [4.18, 7.0, 7.75], [0.81, 7.0, 7.83], [5.82, 3.14, 7.87], [2.52, 3.15, 7.87], [0.76, 4.81, 9.19], [4.17, 4.75, 9.18], [5.9, 1.01, 9.35], [2.46, 0.96, 9.28], [0.76, 3.55, 11.4], [4.07, 3.67, 11.58], [5.63, 7.19, 11.61], [2.62, 7.2, 11.62], [2.18, 4.98, 12.97], [6.04, 4.92, 12.95], [6.16, 1.22, 13.67], [2.17, 1.26, 13.66], [5.72, 3.41, 15.0], [2.64, 3.43, 15.01], [4.18, 7.34, 15.11], [0.81, 7.31, 15.24], [5.87, 4.69, 17.35], [2.5, 4.69, 17.34], [4.18, 0.98, 17.49], [0.85, 0.96, 17.45], [2.51, 6.9, 18.78], [5.86, 6.9, 18.79], [0.84, 3.19, 18.83], [4.18, 3.2, 18.87], [2.51, 0.58, 21.12], [5.86, 0.58, 21.16], [0.85, 4.43, 21.2], [4.18, 4.43, 21.2], [5.86, 2.79, 22.52], [2.51, 2.82, 22.52], [0.84, 6.64, 22.63], [4.19, 6.64, 22.62], [0.82, 10.43, 4.02], [4.18, 10.43, 4.02], [2.51, 14.17, 4.13], [5.85, 14.13, 4.14], [4.17, 8.22, 5.44], [0.82, 8.22, 5.46], [5.85, 11.93, 5.5], [2.5, 11.94, 5.54], [4.18, 14.57, 7.8], [0.83, 14.55, 7.79], [5.84, 10.7, 7.83], [2.52, 10.71, 7.85], [0.86, 12.37, 9.12], [4.16, 12.34, 9.22], [5.89, 8.44, 9.26], [2.52, 8.47, 9.27], [1.33, 11.37, 11.39], [4.26, 11.0, 11.44], [5.75, 14.9, 11.61], [2.55, 14.94, 11.61], [1.86, 12.82, 13.35], [6.09, 12.48, 13.01], [6.08, 8.77, 13.69], [2.24, 8.74, 13.66], [5.7, 10.97, 15.05], [2.64, 10.97, 15.07], [4.21, 14.92, 15.13], [0.89, 14.8, 15.17], [5.87, 12.24, 17.37], [2.53, 12.24, 17.4], [4.19, 8.49, 17.47], [0.83, 8.54, 17.48], [2.52, 14.47, 18.8], [5.86, 14.47, 18.81], [0.84, 10.75, 18.84], [4.19, 10.75, 18.89], [2.51, 8.14, 21.12], [5.86, 8.14, 21.16], [0.84, 11.99, 21.21], [4.19, 11.98, 21.22], [5.86, 10.35, 22.52], [2.51, 10.39, 22.53], [0.83, 14.2, 22.63], [4.19, 14.2, 22.64], [0.83, 6.3, 2.58], [4.18, 6.31, 2.59], [5.85, 4.37, 3.19], [2.51, 4.41, 3.32], [2.51, 1.3, 3.83], [5.85, 1.3, 3.88], [4.18, 5.95, 5.68], [0.82, 5.96, 5.7], [4.18, 2.86, 6.29], [0.84, 2.87, 6.29], [5.85, 0.95, 7.05], [2.51, 0.95, 7.03], [5.85, 5.39, 7.64], [2.48, 5.42, 7.66], [0.8, 2.52, 9.41], [4.17, 2.5, 9.55], [4.15, 6.92, 9.98], [0.8, 7.04, 10.15], [5.92, 5.01, 10.71], [2.44, 5.07, 10.71], [2.46, 2.06, 11.49], [0.76, 6.86, 13.03], [4.13, 6.2, 13.14], [4.17, 2.31, 13.49], [0.79, 3.16, 13.64], [2.49, 5.75, 15.15], [5.86, 5.72, 15.13], [2.52, 1.25, 15.89], [5.85, 1.27, 15.93], [0.84, 3.18, 16.51], [4.18, 3.16, 16.63], [4.19, 6.24, 17.15], [0.82, 6.25, 17.2], [2.5, 1.62, 19.01], [5.86, 1.62, 19.03], [2.51, 4.71, 19.62], [5.86, 4.7, 19.62], [0.84, 6.63, 20.36], [4.19, 6.63, 20.35], [0.84, 2.17, 20.96], [4.18, 2.16, 20.98], [5.85, 5.08, 22.77], [2.51, 5.08, 22.83], [2.51, 0.62, 23.34], [5.86, 0.59, 23.47], [0.83, 2.52, 24.07], [4.18, 2.52, 24.07], [0.83, 13.86, 2.58], [4.18, 13.86, 2.58], [5.85, 11.93, 3.19], [2.51, 11.96, 3.32], [2.5, 8.86, 3.83], [5.85, 8.86, 3.88], [4.18, 13.52, 5.69], [0.83, 13.52, 5.7], [4.18, 10.42, 6.28], [0.81, 10.43, 6.3], [5.86, 8.49, 7.0], [2.49, 8.5, 7.01], [5.81, 12.96, 7.64], [2.52, 12.98, 7.66], [0.94, 10.12, 9.46], [4.2, 10.03, 9.4], [4.15, 14.62, 10.04], [0.85, 14.48, 10.14], [5.8, 12.7, 10.8], [5.88, 9.46, 11.46], [2.58, 9.48, 11.49], [0.73, 14.65, 12.91], [3.28, 12.9, 11.61], [4.18, 10.06, 13.52], [0.9, 10.72, 13.59], [2.68, 13.27, 15.32], [5.79, 13.28, 15.13], [2.5, 8.8, 15.92], [5.88, 8.77, 15.91], [0.83, 10.74, 16.53], [4.18, 10.69, 16.67], [4.22, 13.84, 17.2], [0.85, 13.8, 17.2], [2.51, 9.16, 19.01], [5.86, 9.16, 19.02], [2.51, 12.26, 19.66], [5.86, 12.26, 19.64], [0.84, 14.19, 20.36], [4.19, 14.18, 20.37], [0.84, 9.73, 20.97], [4.19, 9.72, 20.98], [5.86, 12.64, 22.78], [2.51, 12.64, 22.83], [2.51, 8.18, 23.34], [5.85, 8.14, 23.46], [0.83, 10.08, 24.07], [4.19, 10.08, 24.07], [6.06, 2.36, 11.56]]}, "notes_on_the_results": {"doubts": ["For W in place of Si, with one Si vacancy, at the boundary: its route along [010] passes a form with an atom on another element's site, and such routes weren't sought systematically.", "For W in place of Si, with one Si vacancy, at the boundary: its route along [-101] passes a form with an atom on another element's site, and such routes weren't sought systematically."]}, "run_times": ["search for forms and paths on the learned potential PET-MAD, 2 runs (223 atoms): 59 to 12,222 s each on 16 vCPUs (AMD EPYC, AMD EPYC 9755).", "r²SCAN relaxations of forms, paths and saddles in the DFT code, 36 runs (223 atoms): 15 to 197 s each on one H100.", "force constants on the learned potential PET-MAD, from which DFT's optimiser starts, 31 runs (223 atoms): 61 to 696 s each on 8 vCPUs (AMD EPYC, AMD EPYC 9755, Intel Xeon).", "search for forms and paths on the learned potential PET-MAD, 19 runs (95 to 223 atoms): 6 to 1,982 s each on 8 vCPUs (AMD EPYC, AMD EPYC 9755, Intel Xeon).", "r²SCAN single point, with a search for lower electronic states, in the DFT code, 12 runs (223 atoms): 59 to 71 s each on one H100.", "PBEsol stresses of the perfect crystal, for its lattice, in the DFT code (8 atoms): 54 s on 16 vCPUs (AMD EPYC).", "PBEsol single point, with a search for lower electronic states, in the DFT code, 5 runs (223 atoms): 28 to 41 s each on one H100.", "RPBE stresses of the perfect crystal, for its lattice, in the DFT code (8 atoms): 49 s on 16 vCPUs (AMD EPYC).", "RPBE single point, with a search for lower electronic states, in the DFT code, 5 runs (223 atoms): 31 to 49 s each on one H100.", "r²SCAN single point, with a search for lower electronic states, in the DFT code (224 atoms): 55 s on one H200.", "PBEsol single point, with a search for lower electronic states, in the DFT code (224 atoms): 27 s on one H200.", "RPBE single point, with a search for lower electronic states, in the DFT code (224 atoms): 39 s on one H200.", "r²SCAN relaxations of forms, paths and saddles in the DFT code, 14 runs (95 atoms): 152 to 1,140 s each on 8 vCPUs (AMD EPYC 9755, AMD EPYC 9845).", "r²SCAN single point, with a search for lower electronic states, in the DFT code, 8 runs (95 to 96 atoms): 413 to 1,007 s each on 8 vCPUs (AMD EPYC, AMD EPYC 9755).", "PBEsol single point, with a search for lower electronic states, in the DFT code, 4 runs (95 to 96 atoms): 172 to 285 s each on 8 vCPUs (AMD EPYC, AMD EPYC 9755).", "RPBE single point, with a search for lower electronic states, in the DFT code, 4 runs (95 to 96 atoms): 156 to 280 s each on 8 vCPUs (AMD EPYC, AMD EPYC 9755)."]}